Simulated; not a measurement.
{"formula": "KLi3Np2S6", "space_group": "C2/m", "property": "refractive index and optical absorption", "method": {"name": "r²SCAN by independent particles, moved to HSE06's gap, without excitons, local fields, phonons or spin–orbit coupling", "program": "dft", "known_error": "We have no test on magnets, and in our tests on 54 other crystals with direct gaps over 1.2 eV, it missed the refractive index measured below the gap by 3% on average."}, "notes": ["Spin–orbit coupling, which is left out, splits a partly filled f shell, and may change the gap and this spectrum markedly.", "The onsets share the error of HSE06's gap. We have no test on such magnets, and in our tests on four magnetic dioxides of actinides HSE06 missed the measured gap by 0.3 eV on average.", "The remaining notes are on the crystal's structure and ground state.", "A partly filled 5f shell has several states in r²SCAN, and a calculation can end in one that is up to 0.1 eV per atom above the lowest, with another gap and another ranking of the magnetic orders.", "The ground state's moments on neptunium are the spins alone, without the orbital moments that spin–orbit coupling brings. The real moments on neptunium, and their order, may be quite different, or they may vanish.", "r²SCAN puts the filled 5f levels of neptunium too high and the empty ones too low, so the real gap may be much wider than r²SCAN's.", "With spin–orbit coupling a gap in r²SCAN is usually too narrow, so it needn't be nearer the real one than the gap without.", "r²SCAN can choose the wrong magnetic order, or give one to a crystal that really has none."], "caution": "Some of these results are doubtful; see the notes after them.", "values": {"refractive_index_at_long_wavelengths": 2.25, "electronic_permittivity": 5.07, "refractive_index_at_589_nm": 2.49, "refractive_index_at_589_nm_by_polarisation": {"at 14° from c": 2.24, "at 23° from a": 2.51, "along b": 2.7}, "birefringence_at_long_wavelengths": 0.217, "birefringence_at_589_nm": 0.459, "abbe_number": null, "onset_of_direct_absorption_at_1_per_μm_eV": 2.23, "onset_above_band_gap_eV": 0.13, "onset_of_direct_absorption_at_10_per_μm_eV": 3.15, "direct_absorption_at_589_nm_per_μm": 0, "efficiency_of_an_ideal_solar_cell_0.5_μm_thick_by_direct_absorption_percent": 16.6}, "structure": {"cell": {"a": 15.968, "b": 4.035, "c": 8.982, "beta": 99.46}, "sites": [["K", "2a", 0, 0, 0], ["Li", "2c", 0, 0, 0.5], ["Li", "4i", 0.3489, 0, 0.2646], ["Np", "4i", 0.3355, 0, 0.6653], ["S", "4i", 0.163, 0, 0.5527], ["S", "4i", 0.1941, 0, 0.1565], ["S", "4i", 0.4976, 0, 0.7204]], "relaxed_in": "r²SCAN", "starting_structure": "a calculated one from the Alexandria database"}, "ground_state": {"method": "r²SCAN", "program": "dft", "energy_above_hull_meV_per_atom": 75, "magnetic_order": "antiferromagnetic"}, "notes_on_the_results": {"notes": ["Every transition is moved up by 1.13 eV, which makes the least direct gap 2.22 eV, as in HSE06. The band gap in HSE06 is 2.10 eV, and without phonons nothing is absorbed between the two.", "The transition across r²SCAN's least direct gap is weak: its Kane energy 2|p|²/m is 0.05 eV, as a mean over polarisations. That is summed over the 2 transitions within about 0.03 eV of the lowest. No transition at that point up to 3.0 eV higher has a mean Kane energy of 1 eV.", "Some polarisation reaches 1 per μm at 2.22 eV, and at 2.38 eV all of them do, a spread of 0.16 eV. The first polarisation lies along b and the last at 15° from c, 90° apart.", "Up to 9 eV, the mean ε₂, smoothed by 0.1 eV, has peaks of 1.5 at 2.6 eV, 3.8 at 4.4 eV, 4.7 at 5.5 eV and 4.8 at 6.1 eV.", "The mean index rises by 0.0763 from 656 to 486 nm, for an Abbe number of 19.6, which doesn't count, since the crystal absorbs at or near those wavelengths.", "Sunlight (AM1.5G) offers 12.5 mA/cm² above the band gap of 2.10 eV, of which a film 500 nm thick on a mirror, with no reflection at its front, absorbs 10.1 by direct transitions. With only the radiative loss of a perfect absorber with that gap, a film's efficiency would be 16.6%. That is as uncertain as the absorption near the edge.", "The shift exceeds the gap that it corrects, so the strength of the absorption near the edge is uncertain. Where that absorption is strong, the index is uncertain too, even at long wavelengths. In a magnet one shift for all transitions is crude, and those within an ion's own shell, which colour many such crystals, are missing. With Np, spin–orbit coupling could lower the edge by anything from almost nothing to about 1.2 eV, and no value from this spectrum is corrected for that. If p, d or f levels of Np form a band edge, spin–orbit coupling mixes them, which can brighten a weak or forbidden transition, though not one that parity forbids, and can shrink the spread between polarisations. r²SCAN misplaces the f levels of Np, so the transitions from or to them are unreliable."]}, "run_times": {"this_property": ["HSE06 single point with band energies (24 atoms, 15 k-points, bands at 7 k-points, spin-polarised): 29 min on 16 vCPUs (Intel Xeon).", "HSE06 single point with band energies (24 atoms, 15 k-points, bands at 7 k-points, spin-polarised): 10 min on 32 vCPUs (Intel Xeon).", "PBEsol+U single point, 2 runs (24 atoms, 12 k-points, spin-polarised): 35 s to 2.2 min each on 4 vCPUs (Intel Xeon).", "PBEsol+U search for the lowest filling of the orbitals (24 atoms, 12 k-points, spin-polarised, light settings): 13 min on 4 vCPUs (Intel Xeon).", "r²SCAN single point with independent-particle optics, 2 runs (24 atoms, 80 k-points, spin-polarised): 4.4 min (1 k-point for the optics, 84 empty bands) and 32 min (153 empty bands, k·p interpolation between the k-points) on 16 vCPUs (Intel Xeon).", "Together these used 24 vCPU-hours."]}}